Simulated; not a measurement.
{"formula": "AgMg2GaS4", "space_group": "I-42m", "property": "point defect", "of": {"defect": "Ag vacancy"}, "method": {"name": "DD-RSH-CAM supercell at one k-point, with the atoms held where r²SCAN left them after a search in PBEsol, and corrected for its size", "program": "VASP 6.6.1, with our DFT code for the band gap and the permittivities, and pydefect 0.10.1 for the correction", "known_error": "This sort of defect wasn't checked systematically, but donors' levels deeper than 0.1 eV were 0.4 eV from measured ones on average, and anion vacancies' 0.2 eV."}, "notes": ["Charges from +1 to −1 were calculated, in a supercell of 48 atoms whose images lie 10.5 Å apart. There, at one mean-value k-point, away from Γ, VASP relaxed eight defect structures with PBEsol, and then, with r²SCAN, the best at each charge that the defect held. A relaxation stops, often at its first step in the second functional, once it is predicted to gain under 4 meV more in the first or 8 meV in the second, and that gain is counted. One that runs out of steps may have up to 50 meV left. The size correction (after Kumagai and Oba) uses a static permittivity of 7.3.", "Only the nearest neighbours are listed, so longer bonds may be left out.", "The remaining notes are on the crystal's structure and ground state.", "r²SCAN puts Cu's and Ag's filled d levels too high, so such a compound's gap is typically 0.6 to 1.1 eV too narrow, and can close."], "caution": "Some of these results are doubtful; see the notes after them.", "values": {"host_band_gap_eV": 4.11, "stable_charges": [1, -1], "further_charges_may_be_stable": true, "transition_levels": [{"charges": "+1/-1", "above_valence_band_eV": 0.87, "below_conduction_band_eV": 3.24}]}, "structure": {"cell": {"a": 5.737, "c": 10.749}, "sites": [["Ag", "2a", 0, 0, 0], ["Mg", "4d", 0, 0.5, 0.25], ["Ga", "2b", 0, 0, 0.5], ["S", "8i", 0.2285, 0.2285, 0.3763]], "relaxed_in": "r²SCAN", "starting_structure": "a calculated one from the Alexandria database"}, "ground_state": {"method": "r²SCAN", "program": "our DFT code", "energy_above_hull_meV_per_atom": 12, "magnetic_order": "none"}, "notes_on_the_results": {"notes": ["VASP then ran DD-RSH-CAM on three of the defect's structures and on the perfect cell, with the atoms held. Those are the states that were stable in r²SCAN or might become so, and the hybrid hasn't tested any other charge. The valence-band top is the perfect cell's highest level, moved by r²SCAN's step from its k-point to the true top, and the gap of 4.1 eV is DD-RSH-CAM's by our DFT code. DD-RSH-CAM's share of exact exchange falls from 100% at short range to 21% at long range, which is the inverse of the crystal's electronic permittivity, and is half way between at 0.4 Å.", "As the Fermi level rises through the gap, the defect's charge goes from +1 to −1. (+1/−1) lies 0.87 eV above the valence-band top and 3.24 eV below the conduction-band bottom. It takes more than one electron at once, but there the charge 0 lies 0.08 eV higher, so near that a negative U isn't shown.", "Counting from the valence-band top, the study from r²SCAN's energies, in HSE06's gap of 3.3 eV, has (0/−1) at 0.57 eV. That puts (0/−1) 2.70 eV below HSE06's conduction-band bottom. That study's energy at a charge of 0 isn't plain r²SCAN's, whose self-interaction tends to spread a carrier. The trapped hole's energy is taken from its orbital, as calculated in the same structure without that carrier.", "At a charge of −1, its 4 nearest S (at first 2.57 Å away) move about 0.05 Å inwards. At a charge of +1, one S atom nearby moves 1.1 Å, and then has 1 S at 2.11 Å, 1 Ga at 2.39 Å and 1 Mg at 2.56 Å, while one other S atom moves 1.0 Å.", "With self-interaction taken out, the study in r²SCAN traps a hole 0.57 eV from the valence-band top, at a charge of 0. Methods can differ by half an eV or more on such a carrier, even on one structure.", "No starting structure put a second hole into the first one's distortion, so a state with two may lie lower than any here, which would deepen its level or add one.", "The study in r²SCAN has these doubts, which the hybrid hasn't tested. With the Fermi level at the valence-band top, Mg on Ag's site and a distant vacancy of Mg together cost 0.9 eV less, so there this vacancy may turn into such a pair."]}, "run_times": {"this_property": ["Our DFT code, r²SCAN DFPT permittivity and Born charges with their ground state (8 atoms, 5×5×5 k-mesh, further k-points of its own for the field's response): 34 s on 4 vCPUs (Intel Xeon 6975P-C).", "Our DFT code, RPA@r²SCAN dielectric matrix at one q-point with its ground state (8 atoms, 4 k-points, 738 empty bands, 150 eV screening cutoff): 12 s on 16 vCPUs (Intel Xeon).", "Our DFT code, DD-RSH-CAM single point (8 atoms, 75 k-points): 21 s on 16 vCPUs (AMD EPYC).", "Our DFT code, DD-RSH-CAM's screened stand-in single point with band energies (8 atoms, 75 k-points, bands at 1 k-point): 39 s on 16 vCPUs (AMD EPYC).", "Our DFT code, r²SCAN single point (8 atoms, 75 k-points): 8 s on 4 vCPUs (Intel Xeon Platinum 8488C).", "Our DFT code, HSE06 single point with band energies (8 atoms, 75 k-points, bands at 1 k-point): 30 s on 16 vCPUs (AMD EPYC).", "Our DFT code, r²SCAN single point with band energies (8 atoms, 5×5×5 k-mesh, bands at 4 k-points): 5 s on 4 vCPUs (Intel Xeon 6975P-C).", "Our DFT code, r²SCAN DFPT Γ-point phonons, permittivity and Born charges with their ground state (8 atoms, 5×5×5 k-mesh, further k-points of its own for the field's response): 43 s on 4 vCPUs (AMD EPYC 9R45).", "pydefect, finite-size charge corrections, 13 runs: 2 to 4 s each on 4 vCPUs, summing to 32 s.", "Its runs, timed or not, include those on the perfect crystal, and the semilocal search for the defect's structures."]}}